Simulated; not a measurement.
{"formula": "CaPtP", "space_group": "I4_1md", "property": "electric field gradients and quadrupole couplings", "method": {"name": "r²SCAN", "program": "dft", "known_error": "In our tests on 74 crystals, 83 quadrupole couplings of various elements lay typically 10% from the measured ones, and within 25% four times in five, though small ones can be far off."}, "notes": ["The gradients are for atoms at rest. Vzz is the tensor's principal value of largest size. A coupling is the size of eQVzz/h, for the isotope's tabulated quadrupole moment Q (Stone, IAEA, INDC(NDS)-0833, 2021). A site's number counts its element's sites in the structure's order.", "Spin–orbit coupling is left out, which can move the gradients at and beside Pt. In our tests it moved some heavy elements' by next to nothing, and Bi's in Bi₂Se₃ by over half."], "caution": "Some of these results are doubtful; see the notes after them.", "structure": {"cell": {"a": 4.113, "c": 41.848}, "sites": [["Ca", "4a", 0, 0, 0], ["Ca", "4a", 0, 0, 0.1668], ["Ca", "4a", 0, 0, 0.333], ["Pt", "4a", 0, 0, 0.5282], ["Pt", "4a", 0, 0, 0.6938], ["Pt", "4a", 0, 0, 0.8618], ["P", "4a", 0, 0, 0.4721], ["P", "4a", 0, 0, 0.6382], ["P", "4a", 0, 0, 0.8054]], "relaxed_in": "r²SCAN", "starting_structure": "a calculated one from the Open Quantum Materials Database"}, "values": {"sites": {"Ca1": {"Vzz_1e21_V_per_m2": -0.67, "asymmetry": 0.15, "Vzz_axis": "at right angles to c", "isotope": "43Ca", "quadrupole_coupling_size_MHz": 0.661, "highest_NQR_line_MHz": 0.141}, "Ca2": {"Vzz_1e21_V_per_m2": -0.17, "asymmetry": 0.63, "Vzz_axis": "at right angles to c", "isotope": "43Ca", "quadrupole_coupling_size_MHz": 0.173, "highest_NQR_line_MHz": 0.035}, "Ca3": {"Vzz_1e21_V_per_m2": -0.62, "asymmetry": 0.72, "Vzz_axis": "at right angles to c", "isotope": "43Ca", "quadrupole_coupling_size_MHz": 0.612, "highest_NQR_line_MHz": 0.124}, "Pt1": {"Vzz_1e21_V_per_m2": null}, "Pt2": {"Vzz_1e21_V_per_m2": null}, "Pt3": {"Vzz_1e21_V_per_m2": null}, "P1": {"Vzz_1e21_V_per_m2": -3.75, "asymmetry": 0.12}, "P2": {"Vzz_1e21_V_per_m2": -0.82, "asymmetry": 0.3}, "P3": {"Vzz_1e21_V_per_m2": -2.74, "asymmetry": 0.18}}}, "ground_state": {"method": "r²SCAN", "program": "dft", "energy_above_hull_meV_per_atom": 22, "magnetic_order": "none"}, "notes_on_the_results": {"notes": ["In 10²¹ V/m², Vzz comes out as +29.9 (asymmetry 0.02) at Pt1, +35.1 (asymmetry 0.07) at Pt2 and +30.7 (asymmetry 0.30) at Pt3. That isn't given as a value, since it's what is left of large parts that cancel, on which our codes have disagreed.", "At Ca2, a coarser mesh of k-points changes the gradient by 9%.", "At P1, P2 and P3, a coarser mesh of k-points may change the gradient by up to a quarter, or by 0.04 × 10²¹ V/m² where it is small.", "The remaining notes are on the crystal's structure and ground state.", "The crystal lies 22 meV per atom above another structure of this formula, one from the Materials Project in space group Pmc2_1."]}, "run_times": {"this_property": ["r²SCAN single point with electric field gradients, 2 runs (18 atoms): 14 s (512 k-points) and 14 s (288 k-points) on 16 vCPUs (AMD EPYC)."]}}